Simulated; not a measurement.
{"property": "hyperfine couplings of a paramagnetic defect, as ESR and ENDOR would see them", "host": "rock-salt MgO", "formula": "MgO", "defect": "Au on a site of Mg", "symbol": "Au_Mg", "charge": 2, "spin_S": "1/2", "method": "Every coupling is calculated by DFT, and not measured, in the plane-wave PAW program VASP 6.6.1 (a patched build), with the tensors as in Szász, Hornos, Marsman and Gali (Phys. Rev. B 88, 075202). Each is under its method's name: the screened hybrid HSE06; DD-PBE0, an unscreened hybrid with a share of 1/ε∞ = 0.333 of exact exchange (with ε∞ from r²SCAN in our DFT code); the meta-GGA r²SCAN; or the GGA PBEsol. With less exact exchange a trapped carrier tends to spread further. The cell has 160 sites, on r²SCAN's lattice from our DFT code, with the Γ point alone, a cutoff of 405 eV and the PAW files Au, Mg_pv and O. The starting structure and the spin came from an earlier search over sites, shapes and spins, in r²SCAN and HSE06 in our DFT code. HSE06 relaxed it at that spin, aiming at forces under 0.05 eV/Å. Each method was then made self-consistent at that one structure and spin, from HSE06's orbitals. The contact term includes VASP's perturbative term for the core's polarisation at Au and O, which VASP finds with a GGA's potential in every method. It leaves out the frozen core's polarisation at Mg. No quadrupole coupling is given for Au, as the field gradient there depends too much on the PAW file or on spin–orbit coupling. The calculation is scalar-relativistic, with no spin–orbit coupling, and so has no g shift and no orbital term. It has no vibrations either. Nuclear spins, moments and abundances are from EasySpin's table, after Stone (IAEA INDC(NDS)-0658 and 0650).", "lab_check": "For transition-metal guests' own nuclei, the method missed its check against 28 measured couplings: HSE06's median error in a coupling's size was 39%, with 8 within 30%. DD-PBE0's was 39%, r²SCAN's 51% and PBEsol's 48%. Even the 16 d³ and d⁵ ions of V to Fe, which have little orbital moment, were all too small in size in HSE06, by 30 to 57%. The 5 d⁷ and d⁸ ions of Co, Ni and Cu, whose orbital term is left out, were all too large, by 15 to 216%. For nuclei other than transition-metal guests' own, the method passed its check against 73 measured couplings of 45 centres: HSE06's median error in a coupling's size was 7%, with 65 within 30%. DD-PBE0's was 7%, r²SCAN's 10% and PBEsol's 19%. HSE06's median error in 16 measured quadrupole couplings' sizes was 8%, and 58 of 71 centres had the point group of their source's model. Signs weren't checked, and many of the measured values were read from abstracts or from others' tables. Another 8 measured centres have no finished calculation.", "known_error": "In tests in HSE06 on a few centres, the largest coupling of the atom with the most spin changed by up to 7% in a cell twice as large (5 centres, in SiC, AlN, Si₃N₄ and HfO₂), by up to 3% with a higher cutoff and finer grids (9 centres), and by under 1% when relaxed further (10). In the first two of those tests, weaker couplings changed by up to 11% and 6%. All of those were at the Γ point. For five more centres in smaller cells of InGaZnO₄, In₂O₃ and ZnO, three of them at a mean-value point, the higher cutoff and finer grids changed none by over 4%. In narrower gaps the spin reaches further, and the errors are larger: for Se⁺ in Si, in PBEsol, 512 sites on a mesh changed the nearest Si's coupling by about 20%, and a weaker one by over a factor of two. Each PAW file was tested on a few small radicals or free ions, against all-electron X2C in PySCF in the same functional, with the coupling's operator by our own code. Each isotope below has VASP's error in a for the worst test with s-like spin, and for the worst with pure p or d spin, whose a comes from polarisation alone, where there was such a test. Those errors are percentages of the all-electron HSE06 value, and a positive one lies on the side away from zero. With p or d spin, much of r²SCAN's and PBEsol's difference from HSE06 in a is this error in the core's treatment, so b and the atoms' spins compare the functionals more fairly. The field gradients weren't tested in that way. Quadrupole couplings of B, Zn, Ga, Ge and In may be somewhat off. Searching 47 defects again, with three times the random moves, found a state that was over 0.1 eV lower at 5 of their 154 stable charges (3%), all in oxides.", "definitions": "Couplings are for H = S·A·I, with the state's whole spin S, and include the sign of the isotope's magnetic moment. The isotropic part a is the contact term. The axial part b is half of the dipolar principal value of largest size, so an axial tensor has a + 2b along its axis and a − b across it. At g = 2, 28.0 MHz splits a line by 1 mT. Vzz is the electric field gradient's principal value of largest size, and η is |Vxx − Vyy|/|Vzz|. In the methods other than HSE06, b and Vzz are from the principal values whose axes lie nearest to HSE06's. An atom's spin is the net spin, in electrons, of all the space that is nearer to it than to any other atom, so a vacancy's is shared among its neighbours. The parts by angular momentum are those within its PAW sphere, which misses much of a diffuse orbital and can take in some of a neighbour's. Places are in Å from the defect's middle. They and the axes are in the Cartesian frame of the primitive cell below. A small v is a vacancy.", "notes": ["Spin lies in the d shell of Au. Except in high-spin d⁵ and octahedral d³, the missing orbital term can change its couplings by up to a factor of three, or even their sign."], "structure_in_HSE06": {"in_words": "One Au lies on a 6-fold site of Mg, with 6 O at 2.02 to 2.21 Å.", "atoms_as_element_x_y_z_spin": ["Au 0.00 0.00 0.00 0.38", "O 0.00 0.00 -2.02 0.03", "O 0.00 0.00 2.02 0.03", "O -2.02 0.00 0.00 0.03", "O 2.02 0.00 0.00 0.03", "O 0.00 2.21 0.00 0.24", "O 0.00 -2.21 0.00 0.24"]}, "spin_on_all_atoms_by_element": {"HSE06": {"Au": 0.38, "Mg": 0.01, "O": 0.61}, "DD-PBE0": {"Au": 0.39, "Mg": 0.0, "O": 0.6}, "r²SCAN": {"Au": 0.38, "Mg": 0.01, "O": 0.61}, "PBEsol": {"Au": 0.36, "Mg": 0.02, "O": 0.62}}, "isotopes": {"¹⁹⁷Au": {"I": "3/2", "γ/2π_MHz/T": 0.741, "Q_barn": 0.547, "natural_abundance_percent": 100.0, "tests_on_radicals": {"with pure d spin": {"all_electron_a_in_HSE06_MHz": -179, "VASP's_error_percent": {"HSE06": -9, "PBEsol": 14}}, "with s-like spin": {"all_electron_a_in_HSE06_MHz": 2786, "VASP's_error_percent": {"HSE06": 5, "r²SCAN": 8, "PBEsol": 12}}, "VASP's_error_in_b_in_HSE06_percent": 25}}, "¹⁷O": {"I": "5/2", "γ/2π_MHz/T": -5.774, "Q_barn": -0.0256, "natural_abundance_percent": 0.038, "tests_on_radicals": {"with s-like spin": {"all_electron_a_in_HSE06_MHz": -275, "VASP's_error_percent": {"HSE06": 3, "r²SCAN": 15, "PBEsol": 6}}, "with pure p spin": {"all_electron_a_in_HSE06_MHz": -58.8, "VASP's_error_percent": {"HSE06": 5, "r²SCAN": 69, "PBEsol": 19}}, "VASP's_error_in_b_in_HSE06_percent": 2}}, "²⁵Mg": {"I": "5/2", "γ/2π_MHz/T": -2.608, "Q_barn": 0.199, "natural_abundance_percent": 10.0, "tests_on_radicals": {"with s-like spin": {"all_electron_a_in_HSE06_MHz": -177, "VASP's_error_percent": {"HSE06": 0, "r²SCAN": -6, "PBEsol": 0}}, "VASP's_error_in_b_in_HSE06_percent": 1}}}, "about_the_shells": "No symmetry was imposed on the runs. The approximate point group has those of the crystal's operations that keep the nearby atoms within 0.07 Å (0.2 Å in a flexible network, if its bonds match), and the main spins and their couplings within 15%, in HSE06 or on a mesh if one was run. Spins and tensors are averaged over it, since the supercell and its k-point often have less symmetry than the defect. Where they split like nuclei by more than that, the group found is too low. A shell is the nuclei of one element that lie about as far from the defect's middle and whose principal values match within about 5% of the largest, by symmetry or by chance. Its values are their mean, and its place, neighbours and axis are those of one of them. Only the defect's own atoms, those with the most spin and the most strongly coupled are given, and none that lies nearly as close to the defect's image in the next cell. The values are for one frozen structure, whose spin can be gathered on fewer atoms than ESR finds. A real centre that hops or tunnels between like distortions shows their average, and one on another of the host's sites may differ.", "approximate_point_group": "D4h", "shells": [{"nucleus": "¹⁹⁷Au", "count": 1, "role": "the defect's own and the one with the most spin in HSE06", "place_Å": "0.00 0.00 0.00", "neighbours": "6 O at 2.02 to 2.21 Å", "spin_on_each_atom": {"HSE06": 0.383, "DD-PBE0": 0.391, "r²SCAN": 0.381, "PBEsol": 0.364}, "spin_in_its_sphere_in_HSE06": {"s": -0.003, "p": -0.014, "d": 0.389}, "isotropic_a_MHz": {"HSE06": -73.2, "DD-PBE0": -85.1, "r²SCAN": -52.5, "PBEsol": -30.4}, "core's_part_of_a_in_HSE06_MHz": -71.9, "axial_b_MHz": {"HSE06": 17.3, "DD-PBE0": 17.5, "r²SCAN": 16.9, "PBEsol": 17.0}, "principal_values_in_HSE06_MHz": [-90.5, -90.5, -38.5], "axis_of_b_in_HSE06": "0.00 1.00 0.00"}, {"nucleus": "¹⁷O", "count": 2, "place_Å": "0.00 -2.21 0.00", "from_the_nearest_atom_with_the_most_spin_Å": 2.21, "neighbours": "5 Mg at 2.08 to 2.13 Å and 1 Au at 2.21 Å", "spin_on_each_atom": {"HSE06": 0.236, "DD-PBE0": 0.238, "r²SCAN": 0.232, "PBEsol": 0.226}, "spin_in_its_sphere_in_HSE06": {"s": 0.011, "p": 0.207}, "isotropic_a_MHz": {"HSE06": -76.6, "DD-PBE0": -81.4, "r²SCAN": -87.3, "PBEsol": -64.4}, "core's_part_of_a_in_HSE06_MHz": 33.6, "axial_b_MHz": {"HSE06": -40.2, "DD-PBE0": -41.0, "r²SCAN": -39.1, "PBEsol": -36.5}, "principal_values_in_HSE06_MHz": [-157, -36.3, -36.3], "axis_of_b_in_HSE06": "0.00 1.00 0.00", "quadrupole_coupling_eQVzz/h_MHz": {"HSE06": -5.22, "DD-PBE0": -5.29, "r²SCAN": -5.0, "PBEsol": -4.88}, "η_in_HSE06": 0.0}, {"nucleus": "¹⁷O", "count": 4, "place_Å": "2.02 0.00 0.00", "from_the_nearest_atom_with_the_most_spin_Å": 2.02, "neighbours": "1 Au at 2.02 Å and 5 Mg at 2.15 to 2.26 Å", "spin_on_each_atom": {"HSE06": 0.025, "DD-PBE0": 0.025, "r²SCAN": 0.025, "PBEsol": 0.026}, "spin_in_its_sphere_in_HSE06": {"s": 0.001, "p": 0.022}, "isotropic_a_MHz": {"HSE06": -8.06, "DD-PBE0": -8.18, "r²SCAN": -10.3, "PBEsol": -8.33}, "core's_part_of_a_in_HSE06_MHz": 3.69, "axial_b_MHz": {"HSE06": -5.29, "DD-PBE0": -5.37, "r²SCAN": -5.06, "PBEsol": -4.91}, "principal_values_in_HSE06_MHz": [-18.6, -2.91, -2.64], "axis_of_b_in_HSE06": "1.00 0.00 0.00", "quadrupole_coupling_eQVzz/h_MHz": {"HSE06": -8.76, "DD-PBE0": -8.85, "r²SCAN": -8.57, "PBEsol": -8.27}, "η_in_HSE06": 0.01}, {"nucleus": "²⁵Mg", "count": 2, "place_Å": "0.00 -4.29 0.00", "from_the_nearest_atom_with_the_most_spin_Å": 4.29, "neighbours": "6 O at 2.04 to 2.11 Å", "spin_on_each_atom": {"HSE06": 0.011, "DD-PBE0": 0.01, "r²SCAN": 0.011, "PBEsol": 0.012}, "spin_in_its_sphere_in_HSE06": {"s": 0.001, "p": 0.003, "d": 0.002}, "isotropic_a_MHz": {"HSE06": -2.67, "DD-PBE0": -2.55, "r²SCAN": -2.94, "PBEsol": -3.37}, "axial_b_MHz": {"HSE06": -0.68, "DD-PBE0": -0.68, "r²SCAN": -0.73, "PBEsol": -0.67}, "principal_values_in_HSE06_MHz": [-4.04, -1.99, -1.99], "axis_of_b_in_HSE06": "0.00 1.00 0.00", "quadrupole_coupling_eQVzz/h_MHz": {"HSE06": -0.76, "DD-PBE0": -0.73, "r²SCAN": -0.83, "PBEsol": -0.77}}, {"nucleus": "²⁵Mg", "count": 8, "place_Å": "0.00 -2.18 2.13", "from_the_nearest_atom_with_the_most_spin_Å": 3.04, "neighbours": "6 O at 2.05 to 2.18 Å", "spin_on_each_atom": {"HSE06": -0.002, "DD-PBE0": -0.003, "r²SCAN": -0.002, "PBEsol": -0.002}, "isotropic_a_MHz": {"HSE06": 0.73, "DD-PBE0": 0.75, "r²SCAN": 0.72, "PBEsol": 0.71}, "axial_b_MHz": {"HSE06": -0.1, "DD-PBE0": -0.09, "r²SCAN": -0.09, "PBEsol": -0.1}, "principal_values_in_HSE06_MHz": [0.88, 0.77, 0.54], "axis_of_b_in_HSE06": "0.00 -0.41 0.91", "quadrupole_coupling_eQVzz/h_MHz": {"HSE06": 2.66, "DD-PBE0": 2.68, "r²SCAN": 2.73, "PBEsol": 2.48}, "η_in_HSE06": 0.84}], "agreement_between_methods": {"about": "Each is against HSE06. The overlap is 1 − Σ|s − s′|/Σ(|s| + |s′|) over all atoms, and is 1 where their spins are the same. The counts and the mean are over the shells above that have a principal value of 5 MHz or more in HSE06, and the mean is of the changes' sizes, in the principal value whose axis lies nearest to that of HSE06's largest.", "DD-PBE0": {"overlap_of_the_atoms'_spins": 0.99, "shells_with_the_same_sign_of_a": "3 of 3", "same_strongest_shell": true, "mean_change_in_the_largest_principal_value_percent": 6}, "r²SCAN": {"overlap_of_the_atoms'_spins": 0.99, "shells_with_the_same_sign_of_a": "3 of 3", "same_strongest_shell": true, "mean_change_in_the_largest_principal_value_percent": 13}, "PBEsol": {"overlap_of_the_atoms'_spins": 0.96, "shells_with_the_same_sign_of_a": "3 of 3", "same_strongest_shell": true, "mean_change_in_the_largest_principal_value_percent": 21}}, "host_crystal": {"space_group": "Fm-3m", "primitive_cell_Å": ["2.1019 -2.1019 0.0000", "-2.1019 0.0000 -2.1019", "2.1019 2.1019 0.0000"], "supercell_matrix": [[1, 4, 5], [-1, -2, 3], [3, -2, -1]], "nearest_image_Å": 12.6}, "run_times": ["a rough start in PBEsol or PBEsol+U, an HSE06 relaxation, and the couplings in HSE06 and then in the three other methods, in VASP (160 atoms): 6,141 s on 16 vCPUs (Intel Xeon)."]}